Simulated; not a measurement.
{"material": "amorphous Ge₀.₉Be₀.₁O₁.₉ on 4H-SiC", "family": "amorphous insulators on GaN and silicon carbide", "design": {"channel": "4H-SiC", "host": "Ge", "guest": "Be", "share": 0.1, "nitrogen": 0}, "what": "one cell of amorphous Ge₀.₉Be₀.₁O₁.₉", "formula": "Be4Ge36O76", "method": "Quenched from the melt with the learned potential PET-MAD, which also gave the vibrations, and relaxed with its cell in r²SCAN (our DFT code). The gap with vibrations is from one snapshot, so its difference from the gap at rest is noisy. A gap is at Γ. It passes over one filled level for every 20 anions, and up to as many empty ones that are spread over fewer than ten atoms. The optical permittivity is from r²SCAN in VASP.", "check_against_measurements": {"summary": "Barriers for holes were compared with 18 photoemission values from three groups, mostly of simple oxides on GaN. A change of insulator within one group's values was 0.63 eV off, against 1.03 eV for predicting no change, but among the metal oxides alone it was hardly better than predicting no change. Barriers for electrons failed the same check (1.6 eV off, no better than no change), and oxynitrides, the interface's own dipole and the other properties are unchecked.", "properties": {"barrier for holes": {"bar": "missed, with an error in a change of 0.63 eV, where 0.5 was allowed and predicting no change gives 1.03", "least_change_taken_as_resolved": "0.65 eV"}}, "failed": {"barrier for electrons": "an error in a change of 1.63 eV, against a bar of 0.50 and 1.60 for predicting no change"}}, "known_limit": "Against 12 measured cases on GaN and SiC, ten of this method's conduction edges were within about 0.8 eV, as often high as low. MgO's was about 3 eV too low, and that of an oxide of Al and Ti 1.5 eV too high. So a change in the barrier for electrons between insulators was no better than predicting none.", "caveats": ["By our own rule, a cell is partly crystallised if its cations' strongest Bragg peak is over half a perfect crystal's. Glassy ones have 0.15 to 0.4 of it, and some lie between.", "The hybrid's gaps of these glasses can miss those of real films by about 2 eV either way. Silica's is 9.9 eV against a measured 8.9 (Afanas'ev and Stesmans, 2000), and MgO's barriers on GaN are 2.3 eV for holes and 0.1 for electrons, against a measured 1.2 and 2.8 (Supardan and colleagues, 2019)."], "quench_ps": 14.1, "partly_crystallised": false, "density_g_cm3": 3.31, "optical_permittivity_zz": 2.376, "gap_ev": {"r2scan": 3.349, "hse06": 4.533, "dielectric_dependent_pbe0": 7.107, "dielectric_dependent_pbe0_with_vibrations": 6.598}, "cations": {"Be": {"anions_around": 3.5, "median_bond_angstrom": 1.606}, "Ge": {"anions_around": 4.139, "median_bond_angstrom": 1.752}}, "largest_force_left_ev_angstrom": 0.046, "structure_from_learned_potential": {"lattice_angstrom": [[12.499, 0.0, 0.0], [0.0, 12.499, 0.0], [0.0, 0.0, 12.499]], "sites_fractional": [["O", 0.2518, 0.4859, 0.9982], ["Be", 0.1759, 0.6328, 0.5195], ["O", 0.0486, 0.7096, 0.8703], ["O", 0.747, 0.9723, 0.4364], ["Ge", 0.9475, 0.9179, 0.6044], ["O", 0.3834, 0.65, 0.9325], ["Ge", 0.0747, 0.5943, 0.7956], ["O", 0.5203, 0.6998, 0.5318], ["Ge", 0.377, 0.5107, 0.9461], ["O", 0.4645, 0.9909, 0.7087], ["O", 0.5159, 0.834, 0.8998], ["Ge", 0.7087, 0.6492, 0.7755], ["O", 0.0665, 0.491, 0.0884], ["Ge", 0.5894, 0.5129, 0.0975], ["O", 0.7185, 0.7589, 0.4845], ["O", 0.2495, 0.0675, 0.7221], ["Ge", 0.2769, 0.7225, 0.7006], ["Ge", 0.4013, 0.3539, 0.7258], ["O", 0.4634, 0.4859, 0.0527], ["Ge", 0.5139, 0.093, 0.3993], ["O", 0.5336, 0.9922, 0.4942], ["O", 0.6347, 0.9047, 0.6224], ["O", 0.7044, 0.3698, 0.288], ["O", 0.2201, 0.2235, 0.2433], ["O", 0.7433, 0.7837, 0.7871], ["Ge", 0.9811, 0.9923, 0.9594], ["O", 0.5785, 0.8516, 0.3444], ["O", 0.2093, 0.9636, 0.5179], ["Ge", 0.1858, 0.9609, 0.6562], ["O", 0.0372, 0.8798, 0.0286], ["O", 0.7993, 0.5745, 0.8535], ["Ge", 0.1196, 0.1284, 0.2255], ["O", 0.0902, 0.7143, 0.5384], ["O", 0.8022, 0.5686, 0.28], ["O", 0.433, 0.0232, 0.3103], ["O", 0.1725, 0.5144, 0.5008], ["O", 0.2229, 0.8466, 0.7276], ["Ge", 0.8648, 0.1172, 0.161], ["Ge", 0.5275, 0.9575, 0.8383], ["O", 0.2923, 0.3875, 0.6478], ["O", 0.4071, 0.5264, 0.5029], ["Ge", 0.7765, 0.3599, 0.1423], ["Ge", 0.0981, 0.1948, 0.983], ["O", 0.9823, 0.1766, 0.2275], ["Be", 0.968, 0.4103, 0.0924], ["Ge", 0.7107, 0.2573, 0.3808], ["Ge", 0.3941, 0.6706, 0.4734], ["O", 0.8995, 0.0773, 0.0336], ["O", 0.1532, 0.811, 0.345], ["O", 0.291, 0.3365, 0.4314], ["O", 0.9118, 0.3725, 0.2045], ["Ge", 0.9434, 0.3041, 0.3309], ["O", 0.9891, 0.9302, 0.4691], ["O", 0.4123, 0.732, 0.7276], ["Ge", 0.9642, 0.7843, 0.9499], ["Ge", 0.1274, 0.5501, 0.2044], ["O", 0.2066, 0.4459, 0.2511], ["O", 0.9084, 0.7867, 0.6352], ["O", 0.3783, 0.8176, 0.4419], ["O", 0.6771, 0.609, 0.0443], ["Ge", 0.6483, 0.8827, 0.4693], ["Ge", 0.2927, 0.4481, 0.5192], ["O", 0.3604, 0.8292, 0.2279], ["Ge", 0.4411, 0.8797, 0.3342], ["Ge", 0.1196, 0.9268, 0.4144], ["O", 0.417, 0.4433, 0.8316], ["O", 0.0256, 0.5816, 0.2955], ["O", 0.9841, 0.5809, 0.6905], ["O", 0.2823, 0.6853, 0.5659], ["O", 0.7076, 0.5993, 0.6468], ["O", 0.4762, 0.2096, 0.4646], ["O", 0.1292, 0.1037, 0.0874], ["O", 0.5987, 0.1326, 0.6406], ["Ge", 0.6798, 0.5142, 0.3198], ["Ge", 0.1985, 0.332, 0.3303], ["O", 0.0225, 0.3143, 0.021], ["O", 0.6442, 0.1354, 0.3408], ["O", 0.065, 0.4737, 0.8648], ["O", 0.8853, 0.6944, 0.0254], ["O", 0.9001, 0.4134, 0.4111], ["Ge", 0.3763, 0.0897, 0.7732], ["O", 0.8888, 0.6189, 0.4823], ["Ge", 0.9688, 0.6716, 0.5836], ["Be", 0.5593, 0.0161, 0.6172], ["O", 0.6729, 0.3047, 0.503], ["Ge", 0.8053, 0.5832, 0.993], ["O", 0.8519, 0.4578, 0.0479], ["Ge", 0.9132, 0.5453, 0.3678], ["O", 0.8419, 0.2126, 0.3691], ["O", 0.5765, 0.5467, 0.2337], ["O", 0.8374, 0.9817, 0.6653], ["O", 0.3948, 0.2251, 0.779], ["Ge", 0.5646, 0.246, 0.5739], ["O", 0.6504, 0.5301, 0.4514], ["O", 0.5835, 0.6252, 0.8331], ["Ge", 0.7342, 0.9087, 0.7242], ["O", 0.0548, 0.0946, 0.8931], ["O", 0.1954, 0.284, 0.9343], ["O", 0.2095, 0.6152, 0.7597], ["O", 0.6634, 0.9854, 0.8221], ["Ge", 0.6487, 0.6473, 0.5291], ["O", 0.05, 0.9752, 0.6813], ["O", 0.1282, 0.0231, 0.312], ["Be", 0.7457, 0.0336, 0.3358], ["O", 0.1952, 0.6682, 0.1777], ["O", 0.906, 0.8981, 0.881], ["Ge", 0.2598, 0.7446, 0.2802], ["O", 0.4313, 0.0434, 0.8971], ["O", 0.7752, 0.2218, 0.1322], ["O", 0.5184, 0.354, 0.6483], ["Ge", 0.1354, 0.4127, 0.9701], ["O", 0.0723, 0.2919, 0.3801], ["O", 0.3163, 0.6402, 0.3552], ["Ge", 0.4756, 0.7108, 0.849], ["O", 0.6537, 0.3893, 0.0836], ["O", 0.8076, 0.0203, 0.2346]]}, "structure_after_r2scan": {"lattice_angstrom": [[12.785, -0.21, -0.136], [-0.21, 12.064, -0.004], [-0.136, -0.004, 12.582]], "sites_fractional": [["O", 0.2506, 0.4948, 0.9983], ["Be", 0.1759, 0.636, 0.5226], ["O", 0.052, 0.6959, 0.8658], ["O", 0.7449, 0.9888, 0.4438], ["Ge", 0.9519, 0.9128, 0.6163], ["O", 0.4017, 0.652, 0.9457], ["Ge", 0.0776, 0.5792, 0.7902], ["O", 0.5206, 0.7092, 0.5299], ["Ge", 0.3748, 0.5089, 0.9479], ["O", 0.4708, 0.9947, 0.7094], ["O", 0.5306, 0.8341, 0.8941], ["Ge", 0.7029, 0.6425, 0.7653], ["O", 0.0623, 0.495, 0.083], ["Ge", 0.5883, 0.4998, 0.0864], ["O", 0.7151, 0.7673, 0.4822], ["O", 0.2581, 0.0695, 0.7323], ["Ge", 0.2776, 0.7186, 0.703], ["Ge", 0.4053, 0.3626, 0.7201], ["O", 0.4653, 0.4598, 0.0411], ["Ge", 0.5172, 0.1114, 0.4027], ["O", 0.5352, 0.0067, 0.4967], ["O", 0.636, 0.9149, 0.6221], ["O", 0.7072, 0.3732, 0.2859], ["O", 0.2053, 0.2237, 0.2382], ["O", 0.7377, 0.7821, 0.7803], ["Ge", 0.9808, 0.9804, 0.963], ["O", 0.5723, 0.8636, 0.3464], ["O", 0.2076, 0.9642, 0.5301], ["Ge", 0.188, 0.9605, 0.6674], ["O", 0.0389, 0.8647, 0.027], ["O", 0.7921, 0.5639, 0.8403], ["Ge", 0.1085, 0.1192, 0.2311], ["O", 0.0923, 0.7143, 0.5529], ["O", 0.8014, 0.5799, 0.2768], ["O", 0.4316, 0.0415, 0.3154], ["O", 0.1736, 0.514, 0.4981], ["O", 0.228, 0.8442, 0.738], ["Ge", 0.8585, 0.1024, 0.1592], ["Ge", 0.5398, 0.964, 0.837], ["O", 0.2965, 0.3752, 0.6378], ["O", 0.4034, 0.532, 0.5087], ["Ge", 0.7762, 0.3515, 0.137], ["Ge", 0.0977, 0.1874, 0.9935], ["O", 0.9744, 0.1661, 0.2303], ["Be", 0.9651, 0.4053, 0.0872], ["Ge", 0.7164, 0.2694, 0.3888], ["Ge", 0.3925, 0.6796, 0.4763], ["O", 0.892, 0.051, 0.0378], ["O", 0.1547, 0.8035, 0.3592], ["O", 0.2876, 0.3374, 0.4219], ["O", 0.91, 0.37, 0.2], ["Ge", 0.9412, 0.3002, 0.3265], ["O", 0.9905, 0.9222, 0.4814], ["O", 0.4104, 0.7241, 0.7314], ["Ge", 0.9678, 0.7685, 0.9424], ["Ge", 0.1187, 0.5578, 0.2015], ["O", 0.1948, 0.4512, 0.2476], ["O", 0.9123, 0.7761, 0.6464], ["O", 0.3779, 0.8305, 0.4459], ["O", 0.6762, 0.5962, 0.0282], ["Ge", 0.6462, 0.8941, 0.4704], ["Ge", 0.2909, 0.4475, 0.5154], ["O", 0.3532, 0.8446, 0.2331], ["Ge", 0.4385, 0.8941, 0.338], ["Ge", 0.1177, 0.9204, 0.4287], ["O", 0.4016, 0.4591, 0.8222], ["O", 0.019, 0.5897, 0.288], ["O", 0.9869, 0.5611, 0.6853], ["O", 0.282, 0.6937, 0.5659], ["O", 0.7007, 0.5938, 0.636], ["O", 0.4875, 0.2335, 0.4672], ["O", 0.1157, 0.0871, 0.0952], ["O", 0.6002, 0.1486, 0.6475], ["Ge", 0.6797, 0.5216, 0.3085], ["Ge", 0.19, 0.3339, 0.3267], ["O", 0.0229, 0.3074, 0.0248], ["O", 0.6432, 0.1484, 0.343], ["O", 0.0704, 0.456, 0.8614], ["O", 0.8866, 0.6784, 0.0157], ["O", 0.8991, 0.414, 0.4037], ["Ge", 0.3864, 0.0923, 0.7765], ["O", 0.8928, 0.6244, 0.4778], ["Ge", 0.971, 0.6638, 0.5871], ["Be", 0.5619, 0.0276, 0.6192], ["O", 0.6876, 0.3183, 0.5121], ["Ge", 0.7999, 0.5697, 0.979], ["O", 0.8486, 0.4447, 0.0382], ["Ge", 0.9107, 0.5512, 0.3616], ["O", 0.8371, 0.2096, 0.3683], ["O", 0.5798, 0.5474, 0.218], ["O", 0.8446, 0.981, 0.6678], ["O", 0.4074, 0.2328, 0.7802], ["Ge", 0.5742, 0.2662, 0.5792], ["O", 0.6395, 0.5364, 0.4357], ["O", 0.581, 0.6163, 0.8216], ["Ge", 0.7357, 0.9135, 0.7222], ["O", 0.0498, 0.0902, 0.8994], ["O", 0.1982, 0.2798, 0.9549], ["O", 0.2092, 0.6043, 0.7557], ["O", 0.673, 0.9945, 0.8198], ["Ge", 0.6428, 0.6511, 0.5221], ["O", 0.0557, 0.9718, 0.6929], ["O", 0.1229, 0.0205, 0.3264], ["Be", 0.7463, 0.0467, 0.3408], ["O", 0.1915, 0.6787, 0.1795], ["O", 0.9111, 0.8849, 0.8759], ["Ge", 0.2588, 0.7511, 0.2853], ["O", 0.4477, 0.0485, 0.8979], ["O", 0.7775, 0.2104, 0.1211], ["O", 0.5242, 0.3748, 0.652], ["Ge", 0.136, 0.4117, 0.9768], ["O", 0.0674, 0.2923, 0.3785], ["O", 0.3209, 0.6447, 0.3546], ["Ge", 0.482, 0.7066, 0.8481], ["O", 0.6526, 0.3747, 0.0834], ["O", 0.7941, 0.0129, 0.2386]]}, "run_times": ["r²SCAN and HSE06 on the channel's crystal in our DFT code (8 atoms): 8 s on 16 vCPUs (Intel Xeon).", "melt, quench and vibrations of the glass with PET-MAD, 6 runs (116 atoms): 1,809 to 2,325 s each on 4 vCPUs (AMD EPYC).", "r²SCAN relaxation of the glass in our DFT code, 6 runs (116 atoms): 219 to 314 s each on 16 vCPUs (Intel Xeon).", "levels of the glass in our DFT code, once with HSE06 and twice with dielectric-dependent PBE0, 6 runs (116 atoms): 659 to 885 s each on 16 vCPUs (Intel Xeon).", "melt and quench of the insulator on the channel with PET-MAD, 10 runs (290 atoms): 840 to 2,121 s each on 16 vCPUs (AMD EPYC, Intel Xeon).", "r²SCAN relaxation of the stack in our DFT code, 10 runs (386 atoms): 261 to 732 s each on 16 vCPUs (Intel Xeon)."]}